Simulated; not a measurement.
{"material": "amorphous Al₃₈Nb₁₁Te₅₁ oxide", "nominal_atomic_percent": {"Al": 13.26, "Nb": 3.84, "O": 65.1, "Te": 17.8}, "how_its_cells_were_made": "The learned potential PET-MAD-S 1.6 cooled 6 melts of about 101 atoms (starting temperature 3100 to 3400 K) at 68 to 76 K/ps, with its pressure corrected to DFT's, to 45% of their starting temperature, and then to 300 K in a few ps. VASP, in r²SCAN+rVV10 without spin, then relaxed each glass's atoms and volume at 0 K. Springs kept the hot anions from pairing. So fast a quench leaves more disorder than a real glass has, and the composition may really crystallise or unmix.", "cell": "Number 3 of 6. One cell's values scatter about the glass's.", "atoms_in_the_cell": {"Al": 14, "Nb": 4, "O": 67, "Te": 18}, "structure": {"method": "A learned potential's quench, last relaxed in r²SCAN+rVV10 by our DFT code.", "cubic_cell_side_angstrom": 11.341, "positions_angstrom": {"Al": [[1.84, 5.02, 4.99], [4.9, 8.66, 11.23], [1.75, 8.03, 1.01], [7.46, 7.65, 7.76], [5.89, 4.51, 7.73], [8.58, 2.98, 8.05], [6.64, 10.2, 9.55], [6.64, 11.32, 1.26], [9.43, 0.29, 1.75], [6.54, 6.69, 2.14], [6.74, 1.89, 9.83], [1.73, 10.66, 9.0], [3.8, 2.94, 9.04], [4.4, 0.33, 10.57]], "Nb": [[7.43, 3.25, 1.69], [9.84, 0.19, 9.58], [6.18, 2.79, 4.88], [6.02, 10.84, 6.78]], "O": [[3.29, 2.16, 7.57], [9.88, 1.26, 4.97], [2.14, 8.92, 8.97], [8.65, 7.3, 9.08], [1.5, 6.37, 8.55], [4.39, 0.57, 1.04], [9.16, 4.56, 8.73], [8.05, 2.75, 6.31], [7.9, 3.14, 3.9], [6.84, 3.25, 8.54], [6.71, 6.05, 8.06], [6.6, 0.31, 8.34], [5.95, 1.13, 5.71], [0.89, 8.41, 2.47], [5.59, 9.43, 5.23], [1.44, 6.41, 4.05], [4.82, 10.03, 10.01], [5.52, 9.73, 1.32], [4.39, 4.51, 8.62], [7.94, 7.63, 1.64], [6.77, 8.63, 10.67], [8.16, 10.23, 1.19], [2.44, 3.17, 10.15], [4.27, 5.07, 2.45], [0.25, 1.51, 9.37], [4.23, 10.94, 7.12], [3.16, 9.15, 0.84], [8.63, 1.73, 9.37], [7.96, 1.3, 1.66], [5.2, 7.12, 1.1], [1.18, 2.14, 6.08], [0.04, 10.18, 9.4], [9.03, 5.21, 5.77], [0.43, 4.65, 5.98], [0.0, 3.61, 11.03], [4.08, 7.28, 10.32], [6.17, 7.21, 3.76], [10.71, 7.73, 5.27], [4.89, 1.86, 9.84], [5.84, 2.79, 2.8], [8.52, 10.19, 9.7], [10.09, 0.25, 0.07], [0.7, 10.97, 4.51], [2.37, 6.38, 0.95], [6.55, 0.31, 10.84], [10.24, 2.91, 7.19], [2.58, 0.36, 10.16], [7.06, 5.08, 1.86], [8.12, 7.77, 6.13], [1.6, 11.19, 7.36], [3.5, 8.27, 3.7], [9.64, 5.86, 11.09], [6.93, 3.05, 11.28], [10.84, 1.26, 2.31], [9.41, 3.7, 1.66], [6.59, 9.17, 7.93], [9.31, 10.63, 3.34], [1.89, 11.21, 1.96], [2.64, 7.93, 6.32], [4.21, 2.84, 4.56], [7.91, 10.64, 5.57], [2.05, 3.9, 3.66], [2.99, 5.26, 6.32], [6.47, 11.23, 3.14], [5.9, 4.25, 5.98], [9.78, 0.15, 7.51], [0.55, 7.95, 11.05]], "Te": [[8.5, 8.67, 0.16], [0.69, 3.44, 7.38], [3.83, 10.44, 2.14], [10.69, 4.83, 0.93], [1.25, 1.94, 10.89], [9.11, 6.83, 4.86], [1.04, 0.97, 3.27], [0.47, 8.08, 9.19], [4.02, 5.86, 0.25], [8.07, 5.61, 9.77], [3.66, 3.35, 2.79], [3.15, 6.65, 7.63], [7.59, 9.89, 3.77], [1.33, 8.22, 4.32], [9.48, 3.21, 5.12], [10.0, 10.92, 5.76], [2.77, 0.87, 6.34], [4.8, 7.72, 4.94]]}}, "density": {"method": "The volume that VASP's r²SCAN+rVV10 gave after the learned potential's quench.", "known_error": "It was 4% from the measured density (root mean square) in 45 oxide glasses and dense films.", "g_per_cm3": 4.69}, "thermal_conductivity": {"method": "Calculated by the harmonic theory of Allen and Feldman, in r²SCAN+rVV10 without spin, by our plane-wave PAW DFT code. That relaxed the cell's atoms again at its volume, to 0.003 eV/Å, and found its force constants by perturbation theory, at 500 eV and Γ. They were interpolated to 4×4×4 wavevectors, with the long-ranged forces of the Born charges. A mode's diffusivity sums its couplings to the others by the heat flux, and we gave that sum's delta function a Gaussian's standard deviation of 1.1 meV, which is four spacings of the lower half of the modes. The modes have Bose–Einstein statistics, and the structure is frozen at every temperature. Anharmonicity, the long free paths of sound waves, any electrons' heat and a film's interfaces are left out.", "known_error": "It usually reads low, and it failed its check on films. For about 55 bulk oxide glasses at room temperature, it gave a median 0.8 of the measured value, and 0.65 to 1.1 for eight in ten. About a quarter of those were measured as diffusivities, which we multiplied by our own heat capacities. For 19 oxide and nitride films the median was 0.8 too, but that range was 0.5 to 1.6, and it predicted the changes between one laboratory's films no better than assuming none. In–Zn and In–Ga–Zn oxides read 0.45 to 0.75, and no oxide of Hf or Zr could be checked. Other temperatures are nearly unchecked, and the cold values can be much lower still, as Si₃N₄'s was at 100 K.", "cautions": ["Some of these results are doubtful; see the notes after them."], "at_300_k_w_per_m_k": 0.637, "along_x_y_and_z_at_300_k_w_per_m_k": [0.644, 0.639, 0.626], "by_temperature_w_per_m_k": {"100 K": 0.337, "150 K": 0.453, "200 K": 0.535, "250 K": 0.594, "300 K": 0.637, "400 K": 0.692, "500 K": 0.724, "600 K": 0.744}, "notes_on_the_results": {"cautions": ["In this cell, some interpolated modes away from Γ are imaginary, and are left out."]}}, "dielectric_response": {"method": "Perturbation theory in r²SCAN+rVV10 by our DFT code, on a shifted 2×2×2 mesh, with the ions' part from the harmonic modes at Γ. One soft mode can dominate that part in a cell.", "known_error": "These weren't themselves checked against measurements. In 356 oxide cells both constants were a median 2% above those of a method in VASP, whose static constant erred by about 25% against measured oxides. That one was 1.6 to 1.8 times too high for five of nine films with much La or Zr, and only 0.4 to 0.6 of the four highest measured constants, those of Nb₂O₅, SrTa₂O₆, LaLuO₃ and a bismuth borate.", "electronic_dielectric_constant": 3.87, "static_dielectric_constant": 18.2, "mean_born_charges_e": {"Al": 3.1, "Nb": 6.02, "O": -2.06, "Te": 3.92}}, "run_times": ["r²SCAN+rVV10 relaxation, perturbation theory with a field and Allen–Feldman sums in our DFT code (103 atoms): 684 s on 16 vCPUs (AMD EPYC)."]}